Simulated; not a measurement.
{"formula": "Cd2V2O7", "space_group": "C2/m", "property": "lattice thermal conductivity", "of": {"temperature_K": 600}, "method": {"name": "the phonons' Boltzmann equation with three-phonon, four-phonon and isotope scattering, and wave-like tunnelling between branches, on forces from r²SCAN", "program": "The DFT code, phono3py 4.13 and FourPhonon 1.3, with our own scripts for the force constants", "known_error": "In our tests near 300 K, some in PBEsol, crystals that were too anharmonic for this method or had imaginary modes came out at 0.3 to 4 times the measured value."}, "notes": ["The crystal is taken as perfectly ordered, and any mixing of its elements on one kind of site, as in a solid solution, would usually lower the conductivity, and greatly if their masses differ widely.", "An element's sites are numbered in the order in which the structure lists them.", "Wavevectors q are in the reciprocal axes of the conventional cell. After ≡ comes the shortest equivalent one.", "The remaining notes are on the crystal's structure and ground state.", "In our tests on thirteen oxides of pentavalent V, the gap in r²SCAN was from 13% narrower than the measured one to 30% wider, and more often wider."], "caution": "Some of these results are doubtful; see the notes after them.", "values": {"conductivity_W_per_m_K": null}, "structure": {"cell": {"a": 7.049, "b": 9.028, "c": 4.991, "beta": 103.09}, "sites": [["Cd", "4g", 0, 0.3059, 0], ["V", "4i", 0.2267, 0, 0.4083], ["O", "2c", 0, 0, 0.5], ["O", "4i", 0.3949, 0, 0.7113], ["O", "8j", 0.2376, 0.1552, 0.2203]], "relaxed_in": "r²SCAN", "starting_structure": "a calculated one from the Materials Project"}, "ground_state": {"method": "r²SCAN", "program": "dft", "energy_above_hull_meV_per_atom": 0, "magnetic_order": "none"}, "notes_on_the_results": {"notes": ["The conductivity isn't settled, since at 600 K the calculated widths of its phonons are on average 11.6% of their frequencies, and we trust this perturbation theory only up to 8%. Without four-phonon scattering, whose calculated rates are unsure once they are so high, the mean width would be 7.4%. The fitted force constants give no imaginary phonon.", "The solution itself came to 1.60 W/(m K), as a mean over directions. That and the figures below may be far off, and count as no values. In our tests, crystals that were too anharmonic mostly came out at 0.4 to 0.9 times their measured conductivities, but CuI at 4 times. The force constants were fitted to the forces in 128 randomly displaced supercells, with Born charges found by perturbation theory with r²SCAN.", "By direction, the solution came to 1.86 W/(m K) along a, 1.33 along b and 1.64 along c.", "The heat capacity is 2.70 MJ/(m³ K). In displacements as large as classical thermal motion's, the cubic forces are 22% of the harmonic ones. The strongest bonds set that figure, which says little of a loosely held atom. Over all the modes, most of which carry little heat, the phonons' widths are on average 11.6% of their frequencies, and would be 7.4% without four-phonon scattering. Four-phonon collisions make 31% of the scattering of those that carry the heat.", "Half of the heat is carried by phonons below 53 cm⁻¹, and nine tenths below 413, in a spectrum that reaches 990 and whose widest gap runs from 488 to 704. Half is carried by free paths of over 4.7 nm, in modes that hold 1.1% of the heat capacity. Half is carried by phonons that are faster than 2.3 km/s, and half by those that live longer than 2.0 ps. These medians follow whichever modes still carry the heat, so more scattering can raise them.", "By frequency, in steps of 100 cm⁻¹ from zero, the shares of the heat are 69, 11, 6, 4, 1, 0, 0, 2 and 5%, with 3% above 900. By branch, counted from the lowest at each wavevector, the first 6 carry 27, 21, 18, 1, 1 and 2%, and the other 27 together 30%.", "These are the 8 modes with the largest shares of the heat on this mesh of 770 wavevectors, each with its number of equivalent wavevectors, its frequency, speed and lifetime, and their joint share: branch 3 at q = (0, 0, 1/11), ×2, 34 cm⁻¹, 5.3 km/s, 11 ps, 3.7%; branch 1 at q = (0, 1/5, 1/11), ×4, 19 cm⁻¹, 2.0 km/s, 26 ps, 2.5%; branch 3 at q = (0, 1/5, 0), ×2, 36 cm⁻¹, 4.6 km/s, 6.5 ps, 2.1%; branch 2 at q = (0, 0, 1/11), ×2, 19 cm⁻¹, 3.0 km/s, 17 ps, 1.8%; branch 1 at q = (1/7, 0, −1/11), ×2, 19 cm⁻¹, 2.3 km/s, 25 ps, 1.7%; branch 3 at q = (1/7, 0, 0), ×2, 38 cm⁻¹, 5.4 km/s, 4.1 ps, 1.6%; branch 3 at q = (1/7, 1/5, 0), ×4, 53 cm⁻¹, 5.0 km/s, 2.6 ps, 1.5%; branch 3 at q = (0, 1/5, 1/11), ×4, 53 cm⁻¹, 5.0 km/s, 2.6 ps, 1.5%. The modes nearest Γ also stand for the longer waves that the mesh misses, so their shares, and those of the lowest frequencies, depend on the mesh. The four-phonon rates are sampled at random, so the lifetime and share of a mode that is scattered mostly that way can be far off.", "It would be 35% higher without four-phonon scattering, the same with one isotope of each element, and the same by relaxation times. Tunnelling between modes gives 40% of it, or 0.65 W/(m K), which is left out of the shares of the heat above. Our own correction for the longest sound waves, which phono3py's mesh samples poorly, gives 7% of the conductivity. In grains of 100 nm, whose walls scatter every phonon, it is 1.49 W/(m K), or 93% as much. That includes 0.65 W/(m K) of tunnelling, which was calculated again with the walls' scattering added to the modes' widths. Of the heat in those grains, tunnelling aside, half is carried below 60 cm⁻¹ and nine tenths below 745, and the lowest three branches carry 61%. With tunnelling, the conductivity within such a grain is 1.78 W/(m K) along a, 1.22 along b and 1.50 along c. Tunnelling isn't calculated again for the mean values without four-phonon scattering and with one isotope of each element, but is held at 0.65 W/(m K).", "By the fitted force constants, the lowest optical mode at Γ is 83 cm⁻¹, moving the atoms mostly along c, with 94% of its kinetic energy on Cd; and the lowest mode of the waves that double the cell, at q = (1, 0, 1/2) ≡ (0, 1, 1/2), is 46 cm⁻¹, with 53% of its kinetic energy on Cd and 39% on O (22% on O3 and 16% on O1). A mode can be low because its atoms are heavy, so these shares needn't show which atom is held most loosely.", "At 600 K its phonons are strongly damped. Heat then also shifts their frequencies, which is left out, and can change the value by a third or more.", "A separate calculation of its harmonic spectrum, by frozen waves, found no imaginary mode at its own wavevectors."]}, "run_times": {"this_property": ["Drawing of randomly displaced supercells: 1 s on 4 vCPUs (AMD EPYC).", "r²SCAN single point, 100 runs: from 12 s (44 atoms, 4 k-points) to 34 s (55 atoms, 6 k-points) on 4 vCPUs (AMD EPYC), summing to 38 min.", "r²SCAN single point, 32 runs: from 11 s (55 atoms, 2×2×2 k-mesh) to 17 s (55 atoms, 12 k-points) on 16 vCPUs (AMD EPYC), summing to 7.0 min.", "r²SCAN DFPT permittivity and Born charges with their ground state (11 atoms, 60 k-points, further k-points of its own for the field's response): 30 s on 4 vCPUs (AMD EPYC).", "phono3py and FourPhonon, phonon Boltzmann transport with three-phonon scattering and randomly sampled four-phonon processes, after a fit of force constants to given forces (11 atoms, 770 three-phonon q-points): 4.8 min on 16 vCPUs (AMD EPYC).", "Together these used 5.8 vCPU-hours."]}}